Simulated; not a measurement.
{"formula": "BaSrF4", "space_group": "I4_1/amd", "property": "electric field gradients and quadrupole couplings", "method": {"name": "r²SCAN", "program": "dft", "known_error": "In our tests on 74 crystals, 83 quadrupole couplings of various elements lay typically 10% from the measured ones, and within 25% four times in five, though small ones can be far off."}, "notes": ["The gradients are for atoms at rest. Vzz is the tensor's principal value of largest size. A coupling is the size of eQVzz/h, for the isotope's tabulated quadrupole moment Q (Stone, IAEA, INDC(NDS)-0833, 2021).", "The remaining notes are on the crystal's structure and ground state.", "The gap of a halide in r²SCAN is typically 25 to 35% too narrow, by our tests."], "structure": {"origin_choice": 2, "cell": {"a": 6.012, "c": 11.922}, "sites": [["Ba", "4a", 0, 0.75, 0.125], ["Sr", "4b", 0, 0.25, 0.375], ["F", "16f", 0.2665, 0, 0]], "relaxed_in": "r²SCAN", "starting_structure": "a calculated one from the Alexandria database"}, "values": {"sites": {"Ba": {"Vzz_1e21_V_per_m2": 3.03, "asymmetry": 0.0, "Vzz_axis": "along c", "isotope": "137Ba", "quadrupole_coupling_size_MHz": 17.3, "highest_NQR_line_MHz": 8.63}, "Sr": {"Vzz_1e21_V_per_m2": -0.89, "asymmetry": 0.0, "isotope": "87Sr", "quadrupole_coupling_size_MHz": 6.57, "highest_NQR_line_MHz": 1.09}, "F": {"Vzz_1e21_V_per_m2": 0.69, "asymmetry": 0.48}}}, "ground_state": {"method": "r²SCAN", "program": "dft", "energy_above_hull_meV_per_atom": 14, "magnetic_order": "none"}, "run_times": {"this_property": ["r²SCAN single point with electric field gradients (12 atoms, 200 k-points): 6 s on 4 vCPUs (AMD EPYC)."]}}